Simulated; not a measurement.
{"formula": "Nd5Tl3", "space_group": "I4/mcm", "property": "orbital make-up of the electronic states", "method": {"name": "r²SCAN, with Löwdin's projections of the states", "program": "our DFT code", "known_error": "In our tests on 61 crystals, our DFT code and VASP agreed within 0.05 eV on a centre and 1 point on a share nine times in ten, but another choice of orbitals often changes a share by 10 to 60% of itself, and typically moves a centre by 0.1 eV, or by 0.3 for an early metal's d and 0.7 for a metal's p."}, "notes": ["Our DFT code projects the states on free atoms' orbitals, made orthogonal by Löwdin's method, and our own script averages over energy, so counts and shares are approximate.", "The values leave out spin–orbit coupling.", "The remaining notes are on the crystal's structure and ground state.", "Nd is calculated as trivalent, with its 4f electrons held in the core, so their moment and levels are left out. Its PAW file is pslibrary's, regenerated with an added f projector that was set by agreement with VASP.", "The ground state's values with spin–orbit coupling are our DFT code's without it, plus the changes that VASP finds in r²SCAN, since our DFT code can't add it with our PAW files that hold 4f electrons in the core."], "caution": "The crystal's structure or ground state is in some doubt; see the notes after the results.", "values": {"filled_shells": null, "shares_at_the_fermi_level_percent": null}, "structure": {"cell": {"a": 12.576, "c": 6.301}, "sites": [["Nd", "4b", 0, 0.5, 0.25], ["Nd", "16k", 0.0861, 0.2171, 0], ["Tl", "4a", 0, 0, 0.25], ["Tl", "8h", 0.1599, 0.6599, 0]], "relaxed_in": "r²SCAN", "starting_structure": "a calculated one from the Materials Project"}, "ground_state": {"method": "r²SCAN", "program": "our DFT code", "energy_above_hull_meV_per_atom": 0, "magnetic_order_without_4f_moments": "ferromagnetic", "kind_of_order_is_decided_in_this_method": false}, "notes_on_the_results": {"notes": ["A run for this analysis departs from the ground state's: a moment differs by 0.73 μB. So one of the two isn't converged, or they are in different states. For that reason its figures, which follow, don't count as the crystal's values. Filled states per atom, of the shells that this analysis covers, with their centre, and in brackets their mean energies around the 10% and the 90% mark: Nd 5d, 2.1 electrons at −1.25 eV (−5.02 to −0.26); Tl 6s, 1.3 electrons at −6.61 eV (−7.49 to −4.93); Tl 6p, 2.4 electrons at −1.30 eV (−2.93 to −0.39). Energies are from the Fermi level, and states are counted down to −17 eV. A shell may have gaps between its marks, and a little weight in a distant band can pull either one far out. The d shell of Nd is wide enough to take in part of its neighbours' states, so its count can be too high.", "A run for this analysis departs from the ground state's: a moment differs by 0.73 μB. So one of the two isn't converged, or they are in different states. For that reason its figures, which follow, don't count as the crystal's values. States at the Fermi level, per eV and per atom of each element: Nd 5d 0.768, Tl 6s 0.016 and Tl 6p 0.332. So the states there are 74% Nd 5d, 1% Tl 6s, 19% Tl 6p and 6% in other orbitals. The d shell of Nd is wide enough to take in part of its neighbours' states, so its share can be too high. All the states, of both spins, per eV and atom: 0.646 at the Fermi level. Below it they average 0.697 over 0.3 eV and 1.047 over 1.5 eV, and above it 0.825 and 0.944. Within 1.5 eV of the Fermi level, and averaged over about 0.1 eV, that density is highest (1.68) at −0.75 eV, and stays above half of that from −1.18 to −0.33 eV. It is lowest (0.56) at +1.05 eV.", "The remaining notes are on the crystal's structure and ground state.", "Learned potentials relaxed some other structures of this formula and put them higher, and DFT didn't calculate them, so one may still be lower.", "The magnetic order is undecided, since the lowest states are too close to rank with confidence. DFT often gives a metal weak moments, outside its 4f shells, that the real one lacks, so this one's may not be real."]}, "run_times": {"this_property": ["Our DFT code, r²SCAN single point with density of states, 2 runs (16 atoms, 12×12×12 k-mesh for the density of states, spin-polarised): 5.2 min (7×7×7 k-mesh) and 7.2 min (10×10×10 k-mesh) on 16 vCPUs (AMD EPYC)."]}}